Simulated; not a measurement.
{"material": "amorphous Ge₃₂As₂₀Se₂₈Te₂₀", "nominal_atomic_percent": {"As": 20.0, "Ge": 32.0, "Se": 28.0, "Te": 20.0}, "how_its_cells_were_made": "A learned potential (a NEP) cooled 6 melts of about 100 atoms (starting temperature 1200 K) at 0.7 K/ps, under 0.3 GPa, and another, PET-MAD, annealed them. VASP, in r²SCAN+rVV10 without spin, then relaxed each glass's atoms and volume at 0 K. The melts were cooled under a load, which was chosen to bring six trial glasses near their measured densities. So fast a quench leaves more disorder than a real glass has, and the composition may really crystallise or unmix.", "cells": 6, "density": {"method": "The volume that VASP's r²SCAN+rVV10 gave after the learned potential's quench.", "known_error": "It was about 4% under the measured density in 32 chalcogenide glasses and films.", "g_per_cm3": 4.85}, "thermal_conductivity": {"method": "Calculated by the harmonic theory of Allen and Feldman, in r²SCAN+rVV10 without spin, by our plane-wave PAW DFT code. That relaxed each cell's atoms again at its volume, to 0.003 eV/Å, and found its force constants by perturbation theory, at 300 eV and Γ. They were interpolated to 4×4×4 wavevectors, with the long-ranged forces of the Born charges. Those forces are left out in cell 5, where the filled and empty levels at that k-point, which may be a defect's, lie within 0.5 eV, and the levels there are smeared by 0.05 eV. A mode's diffusivity sums its couplings to the others by the heat flux, and we gave that sum's delta function a Gaussian's standard deviation of 0.38 to 0.4 meV, which is four spacings of the lower half of the modes. The modes have Bose–Einstein statistics, and the structure is frozen at every temperature. Anharmonicity, the long free paths of sound waves, any electrons' heat and a film's interfaces are left out.", "known_error": "It usually reads low, and it failed its check on changes. For about 35 chalcogenide glasses and films at room temperature, it gave a median of about 0.75 of the measured value, and 0.6 to 1.15 for eight in ten. Most bulk selenides read about 0.7, as did Ge₂Sb₂Te₅, the best-measured film, while one laboratory's films and two Te-rich glasses mostly read high. It followed the changes among bulk Ge–Ga–Se glasses, but among like tellurides it did worse than assuming none. Other temperatures are unchecked, and many such glasses soften or crystallise below 600 K.", "numerical_tests": "In tests on about ten chalcogenide cells, another k-point moved the value at 300 K by up to 4%, and the recommended 500 eV by about 1% at most. Leaving out the Born charges' forces lowered it by 2 to 6%. VASP's force constants, with our own sum, gave 7% more in one cell. Twice the atoms moved GeSe₂'s by −1 ± 3%.", "at_300_k_w_per_m_k": 0.151, "its_standard_error_over_the_cells": 0.003, "by_cell_at_300_k_w_per_m_k": {"1": 0.159, "2": 0.138, "3": 0.158, "4": 0.152, "5": 0.15, "6": 0.15}, "thermal_diffusivity_at_300_k_mm2_per_s": 0.113, "by_temperature_w_per_m_k": {"100 K": 0.137, "150 K": 0.145, "200 K": 0.149, "250 K": 0.15, "300 K": 0.151, "400 K": 0.152, "500 K": 0.153, "600 K": 0.153}}, "minimum_thermal_conductivity": {"method": "Cahill and Pohl's formula, for comparison, with the speeds of sound from Voigt's averages of VASP's r²SCAN+rVV10 elastic constants. For those a learned potential proposed how the ions follow a strain.", "known_error": "It reads high. For about 35 chalcogenides, the value at 300 K was a median 1.3 times the measured one, and 1.1 to 2.1 for eight in ten. Such cells' Young's moduli average about 14% under the measured ones, so the speeds are probably a little low.", "longitudinal_and_transverse_speeds_km_per_s": [2.49, 1.38], "at_300_k_w_per_m_k": 0.3, "at_high_temperature_w_per_m_k": 0.31}, "thermodynamics": {"method": "Our harmonic sums over the same r²SCAN+rVV10 modes of our DFT code, at constant volume.", "known_error": "They weren't checked against measurements. They leave out anharmonicity, expansion, the glass transition and the configurational entropy.", "heat_capacity_j_per_g_k": {"100 K": 0.205, "150 K": 0.243, "200 K": 0.262, "250 K": 0.271, "300 K": 0.277, "400 K": 0.283, "500 K": 0.285, "600 K": 0.287}, "vibrational_entropy_at_300_k_j_per_k_and_mole_of_atoms": 41.2, "zero_point_energy_mev_per_atom": 25.9}, "vibrations": {"method": "Our sums over the same harmonic r²SCAN+rVV10 modes and Allen–Feldman diffusivities of our DFT code, with the cells pooled. A participation ratio is 1 where all atoms share a mode's energy equally.", "known_error": "They weren't checked against measurements. In four cells of various glasses, VASP's wavenumbers agreed within about 5 cm⁻¹ (root mean square). So small a cell describes the lowest band poorly, and overstates a localised mode's participation ratio.", "columns": ["per cent of the modes", "their mean diffusivity in mm²/s", "per cent of the conductivity at 300 K", "their mean participation ratio at Γ", "per cent of the infrared intensity at Γ, by the Born charges of cells 1, 2, 3, 4 and 6"], "by_wavenumber_per_cm": {"0 to 20": [1.9, 0.531, 9.5, 0.25, 0.2], "20 to 40": [7.8, 0.312, 22.5, 0.42, 1.3], "40 to 60": [10.8, 0.22, 22.0, 0.43, 2.7], "60 to 80": [11.8, 0.165, 17.9, 0.45, 3.6], "80 to 100": [10.8, 0.12, 11.9, 0.43, 4.9], "100 to 120": [7.6, 0.083, 5.8, 0.36, 4.3], "120 to 140": [4.4, 0.039, 1.5, 0.2, 4.0], "140 to 160": [4.4, 0.029, 1.1, 0.16, 7.1], "160 to 180": [5.1, 0.027, 1.2, 0.14, 8.6], "180 to 200": [5.4, 0.022, 1.0, 0.13, 8.6], "200 to 220": [5.9, 0.02, 1.0, 0.13, 10.3], "220 to 240": [8.0, 0.027, 1.8, 0.17, 16.0], "240 to 260": [7.0, 0.025, 1.5, 0.15, 13.8], "260 to 280": [5.7, 0.018, 0.8, 0.11, 8.8], "280 to 300": [3.1, 0.01, 0.2, 0.07, 5.2], "300 to 320": [0.3, 0.004, 0.0, 0.04, 0.7], "320 to 340": [0.1, 0.0, 0.0, 0.04, 0.0]}}, "dielectric_response": {"method": "Perturbation theory in r²SCAN+rVV10 by our DFT code, on one shifted k-point, with the ions' part from the harmonic modes at Γ. One soft mode can dominate that part in a cell, so these are medians over cells 1, 2, 3, 4 and 6.", "known_error": "These weren't checked against measurements, and defect levels in a quenched cell's gap can inflate them. In 99 chalcogenide cells the electronic constant was a median 6% above that of a method in VASP, and the static one 9%. In cells 1, 2, 3, 4 and 6, the program warned that the k-points may be too few for this response.", "electronic_dielectric_constant": 12.3, "static_dielectric_constant": 18.5, "mean_born_charges_e": {"As": 0.31, "Ge": 2.02, "Se": -1.76, "Te": -1.17}}, "run_times": ["r²SCAN+rVV10 relaxation, perturbation theory with a field and Allen–Feldman sums in our DFT code, 5 runs (100 atoms): 945 to 1,015 s each on 16 vCPUs (AMD EPYC).", "r²SCAN+rVV10 relaxation, perturbation theory and Allen–Feldman sums in our DFT code (100 atoms): 1,075 s on 16 vCPUs (AMD EPYC)."]}